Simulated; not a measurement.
{"formula": "Mg5ZnO6", "space_group": "C2/m", "property": "infrared spectrum", "method": {"name": "r²SCAN, from the harmonic vibrations at Γ and the Born charges", "program": "dft", "known_error": "In our tests of r²SCAN on 200 measured infrared and Raman lines of 41 crystals, half of the frequencies were within 1.6% and nine in ten within 7%, soft ones worst, but no intensity was compared with a measurement."}, "notes": ["By symmetry, the optical modes are 7Ag + 8Bg, seen in Raman spectra alone; and 7Au + 11Bu, seen in infrared spectra alone.", "The lines are at their harmonic, transverse frequencies. Stability away from Γ wasn't calculated. Intensities are areas, averaged over directions and for a mole of the formula as it's written. A relative one has the largest as 100, and is null where symmetry forbids the line. Brackets give the direction of the field that is absorbed. Only the main shares of the kinetic energy are given. A line with no motion named may still stretch bonds.", "The remaining notes are on the crystal's structure and ground state.", "The gap in r²SCAN is typically 20 to 30% too narrow, by our tests."], "caution": "Some of these results are doubtful; see the notes after them.", "structure": {"cell": {"a": 5.164, "b": 8.94, "c": 5.163, "beta": 109.51}, "sites": [["Mg", "2a", 0, 0, 0], ["Mg", "4g", 0, 0.3346, 0], ["Mg", "4h", 0, 0.1669, 0.5], ["Zn", "2d", 0, 0.5, 0.5], ["O", "4i", 0.2467, 0, 0.7535], ["O", "8j", 0.2472, 0.1687, 0.2479]], "relaxed_in": "r²SCAN", "starting_structure": "a calculated one from the Alexandria database"}, "values": {"infrared_active_lines": 18, "strongest_line_cm-1": 384, "its_intensity_km_per_mol": 1939, "total_intensity_km_per_mol": 7250, "highest_polar_longitudinal_frequency_cm-1": 696, "lines": [{"frequency_cm-1": 185, "symmetry": "Bu (⊥ b)", "relative_intensity": 4, "raman_active": false, "kinetic_energy": "Zn 70%, Mg 21%"}, {"frequency_cm-1": 192, "symmetry": "Bu (⊥ b)", "relative_intensity": 5, "raman_active": false, "kinetic_energy": "Zn 71%, Mg 19%"}, {"frequency_cm-1": 196, "symmetry": "Au (∥ b)", "relative_intensity": 4, "raman_active": false, "kinetic_energy": "Zn 69%, Mg 22%"}, {"frequency_cm-1": 276, "symmetry": "Bu (⊥ b)", "relative_intensity": 0, "raman_active": false, "kinetic_energy": "Mg 98%"}, {"frequency_cm-1": 289, "symmetry": "Bg", "relative_intensity": null, "raman_active": true, "kinetic_energy": "Mg 92%"}, {"frequency_cm-1": 301, "symmetry": "Au (∥ b)", "relative_intensity": 1, "raman_active": false, "kinetic_energy": "Mg 92%"}, {"frequency_cm-1": 302, "symmetry": "Bg", "relative_intensity": null, "raman_active": true, "kinetic_energy": "Mg 98%"}, {"frequency_cm-1": 342, "symmetry": "Ag", "relative_intensity": null, "raman_active": true, "kinetic_energy": "O 73%, Mg 27%"}, {"frequency_cm-1": 344, "symmetry": "Bu (⊥ b)", "relative_intensity": 0, "raman_active": false, "kinetic_energy": "Mg 92%"}, {"frequency_cm-1": 345, "symmetry": "Bg", "relative_intensity": null, "raman_active": true, "kinetic_energy": "O 95%"}, {"frequency_cm-1": 355, "symmetry": "Ag", "relative_intensity": null, "raman_active": true, "kinetic_energy": "Mg 69%, O 31%"}, {"frequency_cm-1": 375, "symmetry": "Bg", "relative_intensity": null, "raman_active": true, "kinetic_energy": "Mg 99%"}, {"frequency_cm-1": 379, "symmetry": "Au (∥ b)", "relative_intensity": 75, "raman_active": false, "kinetic_energy": "Mg 59%, O 40%", "motion": "stretches Mg–O"}, {"frequency_cm-1": 380, "symmetry": "Bu (⊥ b)", "relative_intensity": 82, "raman_active": false, "kinetic_energy": "O 58%, Mg 41%", "motion": "stretches Mg–O"}, {"frequency_cm-1": 384, "symmetry": "Bu (⊥ b)", "relative_intensity": 100, "raman_active": false, "kinetic_energy": "O 59%, Mg 41%", "motion": "stretches Mg–O"}, {"frequency_cm-1": 389, "symmetry": "Bg", "relative_intensity": null, "raman_active": true, "kinetic_energy": "O 94%", "motion": "stretches Mg–O"}, {"frequency_cm-1": 390, "symmetry": "Bu (⊥ b)", "relative_intensity": 28, "raman_active": false, "kinetic_energy": "O 83%, Mg 17%", "motion": "stretches Mg–O"}, {"frequency_cm-1": 401, "symmetry": "Au (∥ b)", "relative_intensity": 44, "raman_active": false, "kinetic_energy": "Mg 80%, O 19%", "motion": "stretches Mg–O"}, {"frequency_cm-1": 403, "symmetry": "Ag", "relative_intensity": null, "raman_active": true, "kinetic_energy": "O 84%, Mg 16%", "motion": "stretches Mg–O"}, {"frequency_cm-1": 403, "symmetry": "Au (∥ b)", "relative_intensity": 0, "raman_active": false, "kinetic_energy": "O 96%", "motion": "stretches Mg–O"}, {"frequency_cm-1": 407, "symmetry": "Bu (⊥ b)", "relative_intensity": 27, "raman_active": false, "kinetic_energy": "Mg 85%"}, {"frequency_cm-1": 423, "symmetry": "Ag", "relative_intensity": null, "raman_active": true, "kinetic_energy": "Mg 85%"}, {"frequency_cm-1": 431, "symmetry": "Bg", "relative_intensity": null, "raman_active": true, "kinetic_energy": "Mg 94%"}, {"frequency_cm-1": 465, "symmetry": "Bu (⊥ b)", "relative_intensity": 0, "raman_active": false, "kinetic_energy": "O 98%"}, {"frequency_cm-1": 475, "symmetry": "Bg", "relative_intensity": null, "raman_active": true, "kinetic_energy": "O 95%"}, {"frequency_cm-1": 496, "symmetry": "Bu (⊥ b)", "relative_intensity": 0, "raman_active": false, "kinetic_energy": "O 97%"}, {"frequency_cm-1": 498, "symmetry": "Bg", "relative_intensity": null, "raman_active": true, "kinetic_energy": "O 99%", "motion": "stretches Mg–O"}, {"frequency_cm-1": 510, "symmetry": "Au (∥ b)", "relative_intensity": 0, "raman_active": false, "kinetic_energy": "O 100%"}, {"frequency_cm-1": 513, "symmetry": "Ag", "relative_intensity": null, "raman_active": true, "kinetic_energy": "O 98%"}, {"frequency_cm-1": 520, "symmetry": "Bu (⊥ b)", "relative_intensity": 1, "raman_active": false, "kinetic_energy": "Mg 94%"}, {"frequency_cm-1": 525, "symmetry": "Au (∥ b)", "relative_intensity": 0, "raman_active": false, "kinetic_energy": "O 100%"}, {"frequency_cm-1": 528, "symmetry": "Ag", "relative_intensity": null, "raman_active": true, "kinetic_energy": "O 100%", "motion": "stretches Mg–O"}, {"frequency_cm-1": 575, "symmetry": "Ag", "relative_intensity": null, "raman_active": true, "kinetic_energy": "O 100%"}]}, "ground_state": {"method": "r²SCAN", "program": "dft", "energy_above_hull_meV_per_atom": 15, "magnetic_order": "none"}, "notes_on_the_results": {"notes": ["The second strongest line, at 380 cm⁻¹, is 82% as strong as the strongest, so a small error could make them change places.", "The Born charges, as means over directions and each element's atoms, are 2.01 for Mg, 2.21 for Zn and −2.04 for O."]}, "run_times": {"this_property": ["r²SCAN DFPT Γ-point phonons, permittivity and Born charges with their ground state (12 atoms, 84 k-points, 84-point k-mesh for the density and further k-points of its own for the field's response): 22 s on 16 vCPUs (AMD EPYC)."]}}